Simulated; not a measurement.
{"formula": "CrAmOS2", "space_group": "C2/m", "property": "effective masses", "method": {"name": "r²SCAN without spin–orbit coupling or phonons, as the bare bands' conductivity masses, averaged over each edge's carriers at 300 K", "program": "The DFT code and BoltzTraP2 26.3.1"}, "notes": ["A carrier's mass is the harmonic mean over directions.", "The distance to the next band is the least at one k-point, among the states within 0.1 eV of the edge.", "A density-of-states mass is that of one band with both spins which would hold as many carriers.", "The moments are held in their order, which a real crystal may have lost at 300 K. Another order, even of nearly the same energy, can halve or double a heavy mass.", "In reality an actinide's 5f bands are much changed by spin–orbit coupling and by correlation, which are left out, so the figures for any edge that is made of them are only a rough guide.", "Coordinates of k are in the reciprocal axes of the conventional cell.", "The remaining notes are on the crystal's structure and ground state.", "Nearly all the compounds of Am from which the hull is built are copies of like elements' compounds, so a missing competing phase is likelier than usual.", "A partly filled 5f shell has several states in r²SCAN, and a calculation can end in one that is up to 0.1 eV per atom above the lowest, with another gap and another ranking of the magnetic orders. In our tests against measurement, r²SCAN bound trivalent americium too weakly, by about 0.8 eV for each Am atom, and tetravalent by 0.4. So it can make americium divalent where it really isn't.", "The ground state's moments on americium are the spins alone, without the orbital moments that spin–orbit coupling brings. In trivalent americium, the usual kind, the orbital moment cancels the spin, so americium may really have no moment.", "r²SCAN puts the filled 5f levels of americium too high and the empty ones too low, so the real gap may be much wider than r²SCAN's.", "The ground state's two gaps alone don't show whether spin–orbit coupling has inverted the bands.", "r²SCAN can choose the wrong magnetic order, or give one to a crystal that really has none."], "caution": "Some of these results are doubtful; see the notes after them.", "values": {"electron_mass_mₑ": 7.9, "electron_masses_by_direction_mₑ": {"along b": 4.7, "at 7° from [101]": 8.2, "at 27° from [10−1]": 24}, "electron_density_of_states_mass_mₑ": 5.2, "effective_density_of_conduction_states_at_300_K_per_cm3": 3e+20, "conduction_bottom_at": "zone-boundary point k = (1, 0, −0.5)", "distance_to_the_next_conduction_band_of_its_spin_eV": 0.02, "distance_to_the_conduction_bottom_of_the_other_spin_eV": 0.73, "hole_mass_mₑ": 3.2, "hole_masses_by_direction_mₑ": {"at 25° from the normal to the ab plane": 1.5, "at 9° from [10−1]": 5.9, "along b": 9.6}, "hole_density_of_states_mass_mₑ": 3.3, "effective_density_of_valence_states_at_300_K_per_cm3": 1.5e+20, "valence_top_at": "near k = (1, 0.13, −0.5)", "distance_to_the_next_valence_band_of_its_spin_eV": 0.18, "distance_to_the_valence_top_of_the_other_spin_eV": 0.31}, "structure": {"cell": {"a": 11.353, "b": 3.687, "c": 7.896, "beta": 90.63}, "sites": [["Cr", "2a", 0, 0, 0], ["Cr", "2d", 0, 0.5, 0.5], ["Am", "4i", 0.2298, 0, 0.2923], ["O", "4i", 0.333, 0, 0.5596], ["S", "4i", 0.0444, 0, 0.6986], ["S", "4i", 0.3631, 0, 0.9698]], "relaxed_in": "r²SCAN", "starting_structure": "a guess, made by putting other elements into another crystal's structure, with its cell estimated from like compounds, by learned potentials and a fit to DFT's volumes"}, "ground_state": {"method": "r²SCAN", "program": "dft", "energy_above_hull_meV_per_atom": 0, "magnetic_order": "ferromagnetic"}, "notes_on_the_results": {"notes": ["HSE06 puts the conduction bottom at zone-boundary point k = (0.5, 0.5, −0.5), so the electrons' masses may differ from these.", "HSE06 puts the valence top at zone-boundary point k = (0, 0, 0.5), so the holes' masses may differ from these.", "The gap of these bands, 0.15 eV, is well under HSE06's, 1.25, so their edges may be other states than the real ones, or have other shapes.", "The real crystal may be a metal, without these band edges."], "on_the_method": {"known_error": "We have no test on magnets or on bands as narrow as its electrons' and holes', whose masses depend strongly on the functional, and whose real carriers often hop as small polarons."}}, "run_times": {"this_property": ["r²SCAN single point with band energies, 6 runs (10 atoms, 240 k-points, spin-polarised): from 13 s (bands at 1 k-point) to 88 s (bands at 280 k-points) on 16 vCPUs, summing to 6.2 min.", "BoltzTraP2, band interpolation and Boltzmann transport (10 atoms, 9 bands, 597 irreducible k-points): 8 s on 4 vCPUs (AMD EPYC).", "Together these used 99 vCPU-minutes."]}}